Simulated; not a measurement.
{"formula": "KCoCrSe3", "space_group": "P2_1/m", "property": "band gap and magnetic moments under pressure", "method": {"name": "r²SCAN, from cells of slightly less and more volume with the shape and atoms relaxed, at 0 K", "program": "dft", "known_error": "In our tests of r²SCAN on nine mostly stiff crystals without moments, the gap's dE/d ln V was on average 1.0 eV from the measured one and its dE/dP 7 meV per GPa, though a soft crystal's error per GPa can be many times that, and those tests say nothing of a magnet's slopes."}, "notes": ["The remaining notes are on the crystal's structure and ground state.", "r²SCAN's large moments can open a gap in a chalcogenide or pnictide of Fe, Co or Ni that is really a metal, as FeSe is, though a real gap may also be over twice as wide.", "r²SCAN can choose the wrong magnetic order, or give one to a crystal that really has none."], "structure": {"cell": {"a": 8.58, "b": 3.831, "c": 9.462, "beta": 111.3}, "sites": [["K", "2e", 0.2173, 0.25, 0.2418], ["Co", "2e", 0.0781, 0.25, 0.6038], ["Cr", "2e", 0.6694, 0.25, 0.1414], ["Se", "2e", 0.1299, 0.25, 0.8655], ["Se", "2e", 0.5285, 0.25, 0.858], ["Se", "2e", 0.7803, 0.25, 0.449]], "relaxed_in": "r²SCAN", "starting_structure": "a calculated one from the Alexandria database"}, "values": {"gap_slope_with_pressure_meV_per_GPa": -40.4, "gap_slope_with_log_volume_eV": 1.15, "least_direct_gap_slope_with_log_volume_eV": 1.29, "log_moment_slope_with_log_volume": 0.28, "hydrostatic_bulk_modulus_GPa": 28.4}, "ground_state": {"method": "r²SCAN", "program": "dft", "energy_above_hull_meV_per_atom": 4, "band_gap_eV": 0.54, "magnetic_order": "antiferromagnetic"}, "notes_on_the_results": {"notes": ["With 2% less and more volume (steps of 0.02 in ln V), and the shape and atoms relaxed, in the same magnetic order, the pressure changes by +0.60 and −0.54 GPa, which is a bulk modulus of 28.4 GPa. Each 1% of volume changes a by 0.50%, b by 0.19% and c by 0.40%, and the angles too.", "The r²SCAN gap changes by −23 meV when squeezed and by +23 meV when stretched, so dE/d ln V is 1.15 eV and dE/dP is −40.4 meV per GPa.", "The least direct gap changes by −26 meV when squeezed and by +26 meV when stretched, so its dE/d ln V is 1.29 eV and its dE/dP is −45.3 meV per GPa.", "The integral of the spin density's size, which is 1.03 μB per atom, changes by −0.57% when squeezed and by +0.55% when stretched, so d ln m/d ln V is 0.28."]}, "run_times": {"this_property": ["r²SCAN relaxation in a fixed cell, 7 runs (24 atoms, 72 k-points, spin-polarised): from 27 s (2 steps) to 5.2 min (4 steps) on 16 vCPUs, summing to 10 min.", "r²SCAN single point with band energies, 3 runs (24 atoms, 72 k-points, spin-polarised): from 27 s (bands at 43 k-points) to 45 s (bands at 51 k-points) on 16 vCPUs (AMD EPYC), summing to 1.8 min.", "Together these used 3.2 vCPU-hours."]}}